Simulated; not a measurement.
{"formula": "Cu2CdSiSe4", "space_group": "I-42m", "property": "surface energy and band edges", "of": {"face": "(1 0 3)", "terminations": ["Cu, with Se at 0.41 Å beneath it as cut", "Se, with Si at 0.52 Å beneath it as cut"]}, "method": {"name": "r²SCAN on a slab, with HSE06 for the band edges that are marked so", "program": "dft", "known_error": "In our tests on ten faces, ionisation energies were on average 0.4 eV off in HSE06 and 0.8 in r²SCAN, and up to 1.1 and 1.7 too low (MgO), and seven faces' affinities 0.3 and 0.4 eV off on average, and up to 0.9 and 1.2; the surface energy is untested."}, "notes": ["The cut breaks 6.9 Cu–Se (2.41 Å), 1.7 Cd–Se (2.66 Å) and 1.7 Si–Se (2.30 Å) bonds per nm², for the two new faces together.", "The slab's two sides differ, so its energy and stress are their means, and any pair of numbers is in the order of the terminations.", "The slab is bare and stoichiometric. A learned potential (PET-OMat) chose its cut and starting positions, from which r²SCAN relaxed it, with its middle held. A reconstruction may have been missed.", "The remaining notes are on the crystal's structure and ground state.", "r²SCAN puts Cu's and Ag's filled d levels too high, so such a compound's gap is typically 0.6 to 1.1 eV too narrow, and can close."], "caution": "Some of these results are doubtful; see the notes after them.", "structure": {"cell": {"a": 5.733, "c": 10.897}, "sites": [["Cu", "4d", 0, 0.5, 0.25], ["Cd", "2a", 0, 0, 0], ["Si", "2b", 0, 0, 0.5], ["Se", "8i", 0.2229, 0.2229, 0.3687]], "relaxed_in": "r²SCAN", "starting_structure": "a calculated one from the Alexandria database", "slab": {"atoms": 48, "thickness_A": 18.4, "surface_cell": {"a": 5.73, "b": 10.58, "gamma": 105.7}}}, "values": {"mean_surface_energy_J_per_m2": 0.44, "ionisation_energy_eV": [5.07, 5.19], "electron_affinity_eV": [4.32, 4.44], "ionisation_energy_hse06_eV": [5.67, 5.74], "electron_affinity_hse06_eV": [4.15, 4.22], "mean_tensile_surface_stress_averaged_over_directions_N_per_m": 0.3, "outer_atoms_move_out_from_slab_middle_A": [{"Cu": -0.98}, {"Se": -0.14}]}, "ground_state": {"method": "r²SCAN", "program": "dft", "energy_above_hull_meV_per_atom": 0, "magnetic_order": "none"}, "notes_on_the_results": {"notes": ["Relaxing moves Cu atoms by up to 1.1 Å, so the values are of a face that has rearranged, and may no longer end as it was cut.", "Another cut of this face, which the learned potential puts about as low or lower, wasn't calculated to the end or failed a check."]}, "run_times": {"this_property": ["The learned potential PET-OMat, first guess at the structure, which DFT may not use (8 atoms): 12 s on 4 vCPUs (AMD EPYC).", "The learned potential PET-OMat, screening and relaxations of candidate slabs, 3 runs (at most 128 atoms): from 88 s (1 face) to 5.0 min (13 faces) on 16 vCPUs (AMD EPYC), summing to 8.0 min.", "r²SCAN relaxation in a fixed cell, 6 runs (cell with vacuum): from 19 s (24 atoms, 16 k-points, 5 steps) to 93 s (48 atoms, 12 k-points, 6 steps) on 16 vCPUs (AMD EPYC), summing to 5.7 min.", "r²SCAN single point, 5 runs: from 21 s (24 atoms, 9 k-points, cell with vacuum) to 42 s (24 atoms, 25 k-points, cell with vacuum) on 4 vCPUs (AMD EPYC), summing to 2.3 min.", "r²SCAN single point, 12 runs: from 13 s (32 atoms, 6 k-points, cell with vacuum) to 6.1 min (96 atoms, 30 k-points, cell with vacuum) on 16 vCPUs (AMD EPYC), summing to 16 min.", "r²SCAN single point with band energies, 3 runs (cell with vacuum): from 52 s (32 atoms, 25 k-points, bands at 28 k-points) to 3.4 min (72 atoms, 10 k-points, bands at 18 k-points) on 16 vCPUs (AMD EPYC), summing to 5.7 min.", "r²SCAN single point with band energies, 2 runs (8 atoms, bands at 1 k-point): 7 s (75 k-points) and 9 s (5×5×5 k-mesh) on 4 vCPUs (AMD EPYC).", "HSE06 single point with band energies (8 atoms, 75 k-points, bands at 1 k-point): 13 s on 16 vCPUs (AMD EPYC).", "HSE06 single point, 3 runs (cell with vacuum): from 52 s (24 atoms, 9 k-points) to 6.5 min (48 atoms, 6 k-points) on 16 vCPUs (AMD EPYC), summing to 9.2 min.", "Together these used 12 vCPU-hours.", "These runs were for 4 cuts of its faces together."]}}